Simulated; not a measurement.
{"formula": "YScSn2", "space_group": "Pmc2_1", "property": "relaxed structure and formation energy", "method": {"name": "r²SCAN", "program": "dft", "known_error": "On alloys and other crystals with few anions or none in our tests, it missed measured formation enthalpies by 0.05 eV per atom and volumes by 1.5% on average. Its competing phases and elements may have used any of our builds. Put on one zero, their energies agreed within 0.13 meV per atom in nine of ten, but about one magnetic run in fifty ended in another state."}, "notes": ["A learned potential took the relaxation's first steps, and DFT finished it. No distortion of lower symmetry was looked for, except any that an order of spins or orbitals brings, so the crystal may be unstable against one.", "The values with spin–orbit coupling rest on a further run, with no atom moved. All the others leave it out.", "The hull is built from a list of measured and predicted phases of these elements, in the same method. Most of those were relaxed by a learned potential and then loosely by DFT, which in a few left the potential's cell as it was.", "In our tests the cohesive energies of 22 transition metals missed by 0.4 eV per atom on average, and a compound carries its elements' errors in proportion.", "The states at the Fermi level are averaged over about 0.1 eV.", "A label such as Sn1 counts that element's sites, in the structure's order.", "Our list of phases has no other structure of this formula, so none was compared.", "r²SCAN puts grey tin, the reference for Sn, about 0.1 eV per atom too far below white tin, the metal (against the real difference in Mehl et al., arXiv:2010.07168). So a metal's formation energy can be about 0.1 eV too high for each Sn atom, as our fit to measured intermetallics also finds, with a wide scatter. That changes its energy above the hull only where elemental Sn is a competing phase."], "values": {"formation_energy_eV_per_atom": -0.712, "energy_above_hull_meV_per_atom": 85, "cohesive_energy_eV_per_atom": 4.38, "band_gap_eV": 0.0, "states_at_fermi_level_per_eV_per_atom": 0.47, "unenhanced_sommerfeld_coefficient_mJ_per_K2_per_mol_of_atoms": 1.12, "density_g_per_cm3": 5.99, "volume_Å3_per_atom": 25.74, "magnetic_order": "none", "formation_energy_with_spin_orbit_eV_per_atom": -0.713, "band_gap_with_spin_orbit_eV": 0.0, "states_at_fermi_level_with_spin_orbit_per_eV_per_atom": 0.48, "dimensions_of_bonding": 3, "is_polar": true, "nearest_neighbours_Å": {"Sn–Sn": 2.94, "Sc–Sn": 3.0, "Y–Sn": 3.01}, "neighbours": {"Y": "7 Sn at 3.01 to 3.44 Å", "Sc": "7 Sn at 3.00 to 3.46 Å", "Sn1": "2 Sn at 2.94 Å, 3 Y (1 at 3.01, 1 at 3.38 and 1 at 3.44 Å) and 4 Sc (2 at 3.06 and 2 at 3.09 Å)", "Sn2": "2 Sn at 2.94 Å, 3 Sc (1 at 3.00, 1 at 3.38 and 1 at 3.46 Å) and 4 Y (2 at 3.06 and 2 at 3.09 Å)"}, "shortest_distances_of_other_pairs_Å": {"Y–Sc": 3.81}, "lowest_mixture_of_other_formulas": [{"formula": "Y2Sc3Sn4", "space_group": "P2_1/c", "share_of_atoms": 0.75, "formation_energy_eV_per_atom": -0.85, "structure_is_from": "Alexandria"}, {"formula": "YSn2", "space_group": "Cmcm", "share_of_atoms": 0.25, "formation_energy_eV_per_atom": -0.639, "structure_is_from": "the Materials Project"}], "energy_above_that_mixture_meV_per_atom": 85}, "structure": {"cell": {"a": 4.189, "b": 5.981, "c": 8.218}, "sites": [["Y", "2a", 0, 0.1239, 0], ["Sc", "2b", 0.5, 0.3783, 0.365], ["Sn", "2a", 0, 0.4091, 0.6362], ["Sn", "2b", 0.5, 0.0878, 0.7292]], "relaxed_in": "r²SCAN", "before_relaxation": {"source": "a calculated one from the Alexandria database", "space_group": "Pmc2_1", "cell": {"a": 4.225, "b": 5.989, "c": 8.186}, "sites": [["Y", "2a", 0, 0.123, 0], ["Sc", "2b", 0.5, 0.3784, 0.3673], ["Sn", "2a", 0, 0.4115, 0.6389], ["Sn", "2b", 0.5, 0.0857, 0.7289]]}}, "notes_on_the_results": {"notes": ["The formation energy is relative to hcp Y (ferromagnetic in r²SCAN, unlike the real metal; the moments lower that metal by about 40 meV per Y atom), hcp Sc (ferromagnetic in r²SCAN, unlike the real metal; the moments lower that metal by about 40 meV per Sc atom) and grey Sn.", "No lower state came from starting with parallel or opposed spins."]}, "run_times": {"relaxation_and_ground_state": ["The learned potential PET-MAD, first guess at the structure, which DFT may not use (8 atoms): 16 s on 4 vCPUs (AMD EPYC).", "r²SCAN single point, 7 runs (8 atoms): from 15 s (144 k-points, light settings) to 70 s (144 k-points, spin-polarised, light settings) on 4 vCPUs (Intel Xeon), summing to 4.8 min.", "r²SCAN single point, 4 runs (16 atoms, 72 k-points, spin-polarised, light settings): 16 to 33 s each on 16 vCPUs (Intel Xeon), summing to 98 s.", "r²SCAN relaxation (8 atoms, 200 k-points, 6 steps): 19 s on 16 vCPUs (Intel Xeon).", "r²SCAN single point with band energies (8 atoms, 210 k-points, bands at 204 k-points): 20 s on 16 vCPUs (Intel Xeon).", "r²SCAN single point with density of states (8 atoms, 108 k-points, 864-point k-mesh for the density of states): 15 s on 16 vCPUs (Intel Xeon).", "r²SCAN+SOC single point with density of states (8 atoms, 108 k-points, 864-point k-mesh for the density of states): 55 s on 16 vCPUs (Intel Xeon).", "Together these used 75 vCPU-minutes."]}}